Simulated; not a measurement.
{"series": "Loss of X from InBrX2 as a radical, in the gas", "what_changes": "the ligand X", "about": "These values are gathered from the members' own records, and the series may have further members that aren't given here. A pair of members is compared in the methods that have both. The methods disagree on it if two put it in opposite orders, each by more than any stated margin, and it's otherwise too close to tell if one is within that margin. Signs are counted likewise. A percentage is null where the mean size is within the margin. Agreement between methods doesn't show that they're right.", "quantities": [{"quantity": "the reaction's enthalpy at 298 K, in kJ/mol", "methods_and_checks": ["Single points, in Gaussian bases, on PBE0-D3(BJ) structures, with shared vibrational and spin–orbit terms. CCSD(T) is in a triple-zeta basis, with MP2's correction to quadruple zeta. A member may never have been made. The check that follows covers only the members that are marked as within it. On 36 measured main-group bond enthalpies (nearly all to H, halogens or alkyls, and none of them to Ga or In), ωB97M-V is off by a mean of 10 kJ/mol (3.1%), and passes the marks that were set beforehand."], "members": [{"member": "InH2Br (X = H)", "ωB97M-V": 291.4, "PBE0-D3(BJ)": 274.5, "r²SCAN-D4": 274.9, "ωB97M(2)": 289.2, "CCSD(T)": 288.8}, {"member": "InMe2Br (X = Me)", "ωB97M-V": 264.0, "PBE0-D3(BJ)": 250.1, "r²SCAN-D4": 232.2, "ωB97M(2)": 265.1, "CCSD(T)": 259.0}, {"member": "InCl2Br (X = Cl)", "ωB97M-V": 360.3, "PBE0-D3(BJ)": 350.3, "r²SCAN-D4": 351.2, "ωB97M(2)": 358.9, "CCSD(T)": 352.0}], "agreement": {"margin": 4.0, "all methods": {"on_each_member's_sign": {"agree": 3, "disagree": 0}, "on_each_pair's_order": {"agree": 3, "disagree": 0}}, "PBE0-D3(BJ) against ωB97M-V": {"on_each_member's_sign": {"agree": 3, "disagree": 0}, "on_each_pair's_order": {"agree": 3, "disagree": 0}, "mean_difference": -13.6, "mean_absolute_difference_as_percent_of_the_mean_size": 4.5, "mean_absolute_difference_in_changes_between_members_as_percent_of_their_mean_size": 7.2}, "r²SCAN-D4 against ωB97M-V": {"on_each_member's_sign": {"agree": 3, "disagree": 0}, "on_each_pair's_order": {"agree": 3, "disagree": 0}, "mean_difference": -19.1, "mean_absolute_difference_as_percent_of_the_mean_size": 6.3, "mean_absolute_difference_in_changes_between_members_as_percent_of_their_mean_size": 23.6}, "ωB97M(2) against ωB97M-V": {"on_each_member's_sign": {"agree": 3, "disagree": 0}, "on_each_pair's_order": {"agree": 3, "disagree": 0}, "mean_difference": -0.833, "mean_absolute_difference_as_percent_of_the_mean_size": 0.5, "mean_absolute_difference_in_changes_between_members_as_percent_of_their_mean_size": 3.4}, "CCSD(T) against ωB97M-V": {"on_each_member's_sign": {"agree": 3, "disagree": 0}, "on_each_pair's_order": {"agree": 3, "disagree": 0}, "mean_difference": -5.3, "mean_absolute_difference_as_percent_of_the_mean_size": 1.7, "mean_absolute_difference_in_changes_between_members_as_percent_of_their_mean_size": 5.9}}}, {"quantity": "the length of the bond that breaks, in Å", "methods_and_checks": ["Relaxed in PBE0-D3(BJ), in the DFT code. On 33 measured gas-phase bond lengths, PBE0-D3(BJ) is off by a mean of 0.009 Å (0.5%), and passes the marks that were set beforehand."], "members": [{"member": "InH2Br (X = H)", "PBE0-D3(BJ)": 1.708}, {"member": "InMe2Br (X = Me)", "PBE0-D3(BJ)": 2.137}, {"member": "InCl2Br (X = Cl)", "PBE0-D3(BJ)": 2.298}]}]}